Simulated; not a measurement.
{"formula": "Ir2TaIn", "space_group": "P4/mmm", "property": "relaxed structure and formation energy", "method": {"name": "r²SCAN", "program": "our DFT code", "known_error": "On alloys and other crystals with few anions or none in our tests, it missed measured formation enthalpies by 0.05 eV per atom and volumes by 1.5% on average. Its competing phases and elements may have used any of our builds. Put on one zero, their energies agreed within 0.13 meV per atom in nine of ten, but about one magnetic run in fifty ended in another state."}, "notes": ["A learned potential took the relaxation's first steps, and DFT finished it. No distortion of lower symmetry was looked for, except any that an order of spins or orbitals brings, so the crystal may be unstable against one.", "The values with spin–orbit coupling rest on a further run, with no atom moved. All the others leave it out. In our tests on six compounds, our DFT code and VASP differed by 0.01 eV per atom on average in the coupling's effect on the formation energy.", "The hull is built from a list of measured and predicted phases of these elements, in the same method. Most of those were relaxed by a learned potential and then loosely by DFT, which in a few left the potential's cell as it was.", "In our tests the cohesive energies of 22 transition metals missed by 0.4 eV per atom on average, and a compound carries its elements' errors in proportion.", "The states at the Fermi level are averaged over about 0.1 eV.", "Our list of phases has no other structure of this formula, so none was compared."], "values": {"formation_energy_eV_per_atom": -0.48, "energy_above_hull_meV_per_atom": 79, "cohesive_energy_eV_per_atom": 6.63, "band_gap_eV": 0.0, "states_at_fermi_level_per_eV_per_atom": 0.51, "unenhanced_sommerfeld_coefficient_mJ_per_K2_per_mol_of_atoms": 1.2, "density_g_per_cm3": 17.27, "volume_Å3_per_atom": 16.35, "magnetic_order": "none", "formation_energy_with_spin_orbit_eV_per_atom": -0.468, "band_gap_with_spin_orbit_eV": 0.0, "states_at_fermi_level_with_spin_orbit_per_eV_per_atom": 0.52, "dimensions_of_bonding": 3, "is_polar": false, "nearest_neighbours_Å": {"Ir–Ta": 2.75, "Ir–In": 2.87}, "neighbours": {"Ir": "4 Ta at 2.75 Å, 4 In at 2.87 Å and 4 Ir at 2.95 Å [cuboctahedron]", "Ta": "8 Ir at 2.75 Å and 4 Ta at 2.95 Å [cuboctahedron]", "In": "8 Ir at 2.87 Å and 4 In at 2.95 Å [cuboctahedron]"}, "shortest_distances_of_other_pairs_Å": {"Ta–In": 3.75}, "lowest_mixture_of_other_formulas": [{"formula": "TaIr2", "space_group": "I4_1/amd", "share_of_atoms": 0.5, "formation_energy_eV_per_atom": -0.723, "structure_is_from": "our own calculations"}, {"formula": "IrIn3", "space_group": "Pnma", "share_of_atoms": 0.333, "formation_energy_eV_per_atom": -0.269, "structure_is_from": "the Materials Project"}, {"formula": "TaIr", "space_group": "Cmcm", "share_of_atoms": 0.167, "formation_energy_eV_per_atom": -0.652, "structure_is_by_analogy": true}], "energy_above_that_mixture_meV_per_atom": 79}, "structure": {"cell": {"a": 2.952, "c": 7.507}, "sites": [["Ir", "2g", 0, 0, 0.2385], ["Ta", "1c", 0.5, 0.5, 0], ["In", "1d", 0.5, 0.5, 0.5]], "relaxed_in": "r²SCAN", "before_relaxation": {"source": "a calculated one from the Alexandria database", "space_group": "P4/mmm", "cell": {"a": 2.966, "c": 7.603}, "sites": [["Ir", "2g", 0, 0, 0.2379], ["Ta", "1c", 0.5, 0.5, 0], ["In", "1d", 0.5, 0.5, 0.5]]}}, "notes_on_the_results": {"notes": ["The formation energy is relative to fcc Ir, bcc Ta and tetragonal In.", "The TaIr in the mixture lies 11 meV per atom below a measured form, which is in space group Pmma (COD 1523600).", "No lower state came from starting with parallel or opposed spins."]}, "run_times": {"relaxation_and_ground_state": ["The learned potential PET-MAD, first guess at the structure, which DFT may not use (4 atoms): 11 s on 4 vCPUs (Intel Xeon).", "Our DFT code, r²SCAN single point, 10 runs: from 6 s (4 atoms, 486 k-points, light settings) to 29 s (8 atoms, 288 k-points, spin-polarised, light settings) on 4 vCPUs (Intel Xeon), summing to 2.1 min.", "Our DFT code, r²SCAN relaxation (4 atoms, 588 k-points, 6 steps): 12 s on 4 vCPUs (Intel Xeon).", "Our DFT code, r²SCAN relaxation (4 atoms, 3,072 k-points, 5 steps): 9 s on 16 vCPUs (Intel Xeon).", "Our DFT code, r²SCAN single point with band energies (4 atoms, 726 k-points, bands at 286 k-points): 15 s on 4 vCPUs (Intel Xeon).", "Our DFT code, r²SCAN single point with density of states (4 atoms, 2,000 k-points): 18 s on 4 vCPUs (Intel Xeon).", "Our DFT code, r²SCAN+SOC single point with density of states (4 atoms, 2,000 k-points): 24 s on 16 vCPUs (Intel Xeon).", "Together these used 21 vCPU-minutes."]}}